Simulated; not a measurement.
{"material": "Cm ScAl₃N₄(010) on P6₃mc MoN(11-20)", "what": "A dielectric film's permittivity, and the inverse capacitance of its ideal interface, calculated in r²SCAN+rVV10", "check_against_measurements": "The interface capacitance from this method failed its check against measurements, so it is only an ideal, abrupt interface's and shouldn't be taken for a real device's. On six measured capacitors it did worse than guessing, being about 60 m²/F too low for two of amorphous Al₂O₃, for which sapphire stood in, and from 7 too low to 9 too high for the others. The permittivities were far better than guessing, but also missed the bars that were set beforehand: the static one through a few crystals with soft modes, and the electronic one narrowly.", "cell": {"method": "Both lattices are from r²SCAN+rVV10 in VASP, and the electrode is strained to fit the film. This is the pair's smallest fit, whose faces needn't be those that would grow. The learned potential PET-MAD, with D3's dispersion, relaxed 64 placings and chose the endings and how the two lie. r²SCAN+rVV10 in our DFT code then relaxed the stack to 0.01 eV/Å, within any symmetry that it nearly had, and with the electrode's last 3 Å held where that potential left it. The DFT runs have no spin. It wasn't searched for unstable modes, and nothing tests whether the two would react.", "film": {"bulk_lattice_lengths_A": [11.554, 3.202, 5.592], "atoms": 112, "thickness_between_outer_atoms_A": 21.3, "plane_at_the_interface_before_relaxing": "1 Sc and 3 Al and 4 N"}, "electrode": {"bulk_lattice_lengths_A": [5.733, 5.733, 5.637], "atoms": 64, "thickness_between_outer_atoms_A": 10.0, "plane_at_the_interface_before_relaxing": "4 Mo and 4 N", "strain_in_the_plane": "+1.8% and −0.8%"}, "shortest_distance_across": "1.89 Å, from the electrode's N to the film's Al"}, "warnings": ["The film is one ordered cell that stands in for an alloy, and its face is named on that cell's axes."], "definitions": "The permittivity is along the film's normal. For a film of thickness t, 1/C per area is t/(ε ε₀) plus this one interface's inverse capacitance, and a capacitor's other interface adds its own. t counts from where the film would begin if all its atoms had the density of its middle, and each Å by which that plane is moved into the film adds 11.29/ε m²/F. A negative value only means that the film acts thinner than t. The added oxide thickness is the same quantity in Å of SiO₂. The electrode's imperfect screening is included. A small part of that, the Fermi level's rise within its bands, was worked out from its levels outside the program. Here t counts from 0.82 Å above the electrode's highest atom. Our DFT code's own output counts t from the input's dielectric_boundary, midway between the two sides, and lacks that small part, so it prints another value.", "with_relaxed_ions": {"method": "r²SCAN+rVV10, on 5×3 k-points with 0.15 eV of Gaussian smearing. A charged sheet over the film draws in 3×10¹² electrons per cm², and the values come from a straight line through the potential's change in the film. The ions relax in its field, at 0 K, with the film free along its normal and in shear but clamped in its plane. Constant forces cancel those that the first relaxation left.", "program": "Our DFT code (PAW, 500 eV)", "known_error": "The permittivity was a median of 4% from measurements at room temperature, on 39 crystals, but four of the five measured above 30 came out 18 to 110% too high. The inverse capacitance failed its check, and in trials on about 40 stacks a thicker film, a tighter relaxation or an electrode's finer k-mesh moved it by up to 0.8 m²/F, but for one that then fell into another structure.", "errors_from_the_lines_bend_and_any_leak_alone": {"permittivity": 0.02, "inverse_capacitance_m2_per_F": 0.03}, "static_permittivity": 9.17, "inverse_interface_capacitance_m2_per_F": -0.3, "added_oxide_thickness_A": -0.1}, "with_frozen_ions": {"method": "r²SCAN+rVV10, on 5×3 k-points with 0.15 eV of Gaussian smearing. A charged sheet over the film draws in 3×10¹² electrons per cm², and the values come from a straight line through the potential's change in the film. The ions are frozen.", "program": "Our DFT code (PAW, 500 eV)", "known_error": "The permittivity was 5% too high on average, against 36 measured crystals. This inverse capacitance wasn't compared with measurements. A k-mesh twice as fine moved it by up to 0.3 m²/F on ten electrodes. VASP repeated it within 0.5 on five of the six stacks that had a value in both codes.", "errors_from_the_lines_bend_and_any_leak_alone": {"permittivity": 0.01, "inverse_capacitance_m2_per_F": 0.05}, "electronic_permittivity": 4.8, "inverse_interface_capacitance_m2_per_F": -0.1, "added_oxide_thickness_A": 0.0}, "bulk_crystal": {"method": "The dielectric response of the film's bulk crystal in r²SCAN+rVV10, along the film's normal, at 0 K and in a fixed cell", "program": "our DFT code", "known_error": "Against measurements, the electronic value was 5% too high on average (41 crystals). The static one was a median of 5% off (43), but up to 60% too high where a mode is soft, and over three times too high in rutile.", "pressure_at_this_lattice_GPa": -0.2, "static_permittivity": 9.08, "electronic_permittivity": 4.82}, "structure": {"about": "As relaxed above. The first 112 atoms are the film's.", "cell_in_the_plane_A": [[5.592, 0.0], [0.0, 10.111]], "symbols": "Sc Al Al Al N N N N Sc Al Al Al N N N N Sc Al Al Al N N N N Sc Al Al Al N N N N Sc Al Al Al N N N N Sc Al Al Al N N N N Sc Al Al Al N N N N Sc Al Al Al N N N N Sc Al Al Al N N N N Sc Al Al Al N N N N Sc Al Al Al N N N N Sc Al Al Al N N N N Sc Al Al Al N N N N Sc Al Al Al N N N N Mo Mo N N N N Mo Mo Mo Mo Mo Mo N N N N Mo Mo N N N N Mo Mo Mo Mo Mo Mo N N N N Mo Mo N N N N Mo Mo Mo Mo Mo Mo N N N N Mo Mo N N N N Mo Mo Mo Mo Mo Mo N N N N", "positions_A": "2.69 5.01 38.64; 4.47 2.72 38.02; 3.00 0.13 38.19; 4.41 7.66 38.12; 4.61 4.48 38.31; 2.86 1.93 38.25; 4.54 9.40 38.57; 2.78 6.92 38.23; 0.03 10.07 36.97; 1.87 7.62 36.79; 5.58 5.11 36.85; 1.83 2.55 36.80; 2.00 9.52 36.80; 0.00 7.07 36.78; 1.71 4.41 36.95; 0.00 2.03 36.74; 2.79 5.05 35.33; 4.70 2.63 35.14; 2.84 0.06 35.21; 4.64 7.62 35.17; 4.79 4.53 35.19; 2.83 2.03 35.19; 4.58 9.49 35.30; 2.79 7.13 35.17; 0.02 10.12 33.66; 1.91 7.69 33.59; 0.05 5.13 33.62; 1.87 2.58 33.60; 2.01 9.60 33.61; 0.04 7.10 33.60; 1.79 4.45 33.67; 0.02 2.08 33.58; 2.82 5.07 32.05; 4.72 2.65 31.99; 2.85 0.09 32.01; 4.67 7.63 32.00; 4.82 4.55 32.01; 2.85 2.05 32.01; 4.58 9.51 32.04; 2.82 7.15 32.00; 0.03 10.14 30.43; 1.93 7.71 30.41; 0.06 5.14 30.42; 1.88 2.58 30.41; 2.02 9.61 30.41; 0.06 7.10 30.41; 1.79 4.46 30.43; 0.03 2.10 30.40; 2.83 5.08 28.82; 4.73 2.66 28.81; 2.86 0.09 28.81; 4.68 7.64 28.82; 4.82 4.56 28.81; 2.86 2.05 28.81; 4.58 9.51 28.82; 2.82 7.16 28.81; 0.03 10.14 27.22; 1.93 7.71 27.22; 0.07 5.14 27.21; 1.89 2.58 27.21; 2.02 9.62 27.21; 0.06 7.10 27.22; 1.79 4.46 27.21; 0.03 2.11 27.21; 2.83 5.08 25.59; 4.73 2.66 25.62; 2.86 0.09 25.61; 4.68 7.63 25.63; 4.82 4.56 25.61; 2.86 2.05 25.61; 4.58 9.51 25.62; 2.83 7.16 25.63; 0.02 10.14 24.01; 1.93 7.70 24.03; 0.07 5.14 24.01; 1.89 2.58 24.01; 2.02 9.61 24.01; 0.07 7.10 24.04; 1.80 4.45 23.97; 0.03 2.10 24.03; 2.83 5.07 22.34; 4.73 2.65 22.43; 2.85 0.08 22.40; 4.68 7.63 22.45; 4.83 4.55 22.41; 2.85 2.04 22.41; 4.57 9.50 22.41; 2.83 7.14 22.45; 5.60 10.12 20.80; 1.93 7.68 20.86; 0.07 5.15 20.81; 1.87 2.56 20.83; 2.01 9.58 20.79; 0.07 7.10 20.88; 1.80 4.44 20.70; 5.61 2.09 20.85; 2.81 5.00 19.02; 4.72 2.67 19.27; 2.84 10.10 19.15; 4.69 7.64 19.28; 4.80 4.58 19.22; 2.87 1.97 19.26; 4.58 9.51 19.17; 2.88 7.06 19.33; 0.04 0.19 17.61; 1.90 7.52 17.84; 0.05 5.28 17.66; 1.85 2.43 17.77; 2.02 9.37 17.49; 0.11 7.12 17.83; 1.78 4.30 17.32; 5.61 2.20 17.75; 3.26 5.92 6.18; 0.46 1.09 6.18; 1.83 9.55 6.00; 4.63 7.56 6.01; 1.83 4.50 6.00; 4.63 2.51 6.00; 3.26 0.87 6.20; 0.46 6.14 6.20; 3.28 3.58 7.29; 0.49 3.42 7.28; 0.49 8.48 7.29; 3.28 8.64 7.29; 4.78 0.09 7.40; 1.99 6.92 7.40; 4.77 5.14 7.40; 1.98 1.86 7.40; 3.31 0.84 8.82; 0.52 6.17 8.82; 1.80 4.36 8.79; 4.60 2.65 8.79; 1.80 9.41 8.79; 4.60 7.70 8.79; 3.32 5.90 8.84; 0.52 1.11 8.84; 3.29 8.70 10.20; 0.50 8.41 10.22; 0.50 3.36 10.21; 3.29 3.65 10.21; 4.80 5.21 10.26; 2.00 1.81 10.25; 4.79 0.15 10.25; 1.99 6.86 10.26; 3.32 5.90 11.74; 0.52 1.11 11.73; 1.82 9.41 11.66; 4.61 7.71 11.67; 1.82 4.36 11.65; 4.61 2.66 11.66; 3.31 0.83 11.73; 0.52 6.17 11.76; 3.31 3.64 13.09; 0.50 3.40 13.06; 0.51 8.45 13.07; 3.31 8.68 13.11; 4.81 0.10 13.10; 2.02 6.92 13.13; 4.81 5.16 13.14; 2.01 1.88 13.09; 3.32 0.89 14.47; 0.55 6.12 14.53; 1.81 4.40 14.47; 4.59 2.63 14.49; 1.80 9.46 14.48; 4.61 7.68 14.52; 3.34 5.95 14.53; 0.54 1.10 14.49; 3.34 8.82 15.77; 0.54 8.37 15.76; 0.52 3.36 15.75; 3.29 3.73 15.74; 4.77 5.07 16.00; 2.07 1.92 15.93; 4.77 0.08 15.78; 2.13 6.99 15.97"}, "run_times": ["structure search with the learned potential PET-MAD and D3 (176 atoms): 634 s on 16 vCPUs (AMD EPYC).", "r²SCAN+rVV10 relaxation of the stack in our DFT code (176 atoms): 309 s on 32 vCPUs (AMD EPYC).", "r²SCAN+rVV10 gating of the stack with frozen ions in our DFT code (176 atoms): 531 s on 32 vCPUs (AMD EPYC).", "r²SCAN+rVV10 gating of the stack with relaxed ions in our DFT code (176 atoms): 1,166 s on 60 vCPUs (AMD EPYC).", "r²SCAN+rVV10 dielectric response of the bulk crystal in our DFT code (8 atoms): 58 s on 16 vCPUs (AMD EPYC)."]}